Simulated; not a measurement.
{"formula": "YRh2Al3", "space_group": "P6/mmm", "property": "Bader charges", "method": {"name": "r²SCAN, with Bader's analysis of the density", "program": "our DFT code", "known_error": "In our tests on over 100 crystals, our DFT code's and VASP's mean charges of an element differed by 0.01 e in the median, and by about 0.3 e at most, in perchlorates, where our DFT code's match a calculation with all the electrons."}, "notes": ["A Bader charge is not an oxidation state: in a salt it's usually smaller, and in an alloy it also counts how the atoms share the space.", "Our own script averages the atoms' charges, and gives any maximum of the density on a bond between two like atoms of a non-metal or metalloid to those atoms.", "Electrons between the atoms, as in an electride, count as an atom's unless the density has a maximum there."], "structure": {"cell": {"a": 5.378, "c": 4.066}, "sites": [["Y", "1a", 0, 0, 0], ["Rh", "2c", "1/3", "2/3", 0], ["Al", "3g", 0.5, 0, 0.5]], "relaxed_in": "r²SCAN", "starting_structure": "a calculated one from the Alexandria database"}, "values": {"mean_charges_e": {"Y": 1.69, "Rh": -2.91, "Al": 1.38}, "mean_basin_volumes_Å3": {"Y": 16.0, "Rh": 28.1, "Al": 9.9}}, "ground_state": {"method": "r²SCAN", "program": "our DFT code", "energy_above_hull_meV_per_atom": 57, "magnetic_order": "none"}, "run_times": {"this_property": ["Our DFT code, r²SCAN single point with Bader charges (6 atoms, 972 k-points): 17 s on 4 vCPUs (AMD EPYC)."]}}